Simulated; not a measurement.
{"material": "amorphous Nb₅₈Si₄₂ oxide", "nominal_atomic_percent": {"Nb": 17.63, "O": 69.6, "Si": 12.77}, "how_its_cells_were_made": "The learned potential PET-MAD-S 1.6 cooled 6 melts of about 102 atoms (starting temperature 3700 to 4400 K) at 82 to 97 K/ps, with its pressure corrected to DFT's, to 45% of their starting temperature, and then to 300 K in a few ps. VASP, in r²SCAN+rVV10 without spin, then relaxed each glass's atoms and volume at 0 K. Springs kept the hot anions from pairing. So fast a quench leaves more disorder than a real glass has, and the composition may really crystallise or unmix.", "cell": "Number 6 of 6. One cell's values scatter about the glass's.", "atoms_in_the_cell": {"Nb": 18, "O": 71, "Si": 13}, "structure": {"method": "A learned potential's quench, last relaxed in r²SCAN+rVV10 by our DFT code.", "cubic_cell_side_angstrom": 11.759, "positions_angstrom": {"Nb": [[0.93, 10.31, 11.43], [1.61, 2.03, 0.74], [4.65, 7.9, 2.8], [5.8, 4.31, 3.74], [9.35, 0.48, 6.7], [1.17, 5.02, 10.96], [3.16, 5.28, 4.93], [2.62, 7.97, 0.58], [9.84, 11.28, 9.49], [6.26, 1.04, 4.75], [9.23, 10.99, 0.85], [3.36, 1.5, 6.7], [7.59, 2.49, 1.66], [10.44, 2.66, 11.37], [0.89, 10.88, 5.82], [9.36, 5.28, 3.49], [3.95, 8.74, 5.74], [10.95, 7.66, 6.02]], "O": [[6.49, 8.08, 2.35], [0.44, 2.99, 3.64], [0.39, 6.52, 6.92], [9.86, 4.48, 5.14], [6.11, 10.55, 8.88], [8.22, 8.68, 4.28], [10.99, 5.02, 2.59], [2.7, 7.54, 2.39], [7.58, 3.81, 9.69], [7.63, 0.99, 6.23], [1.69, 0.22, 0.08], [3.13, 2.42, 8.38], [6.86, 1.27, 9.29], [4.9, 8.77, 7.41], [7.18, 5.68, 4.31], [8.66, 9.48, 1.83], [4.41, 8.48, 0.92], [6.38, 3.01, 4.95], [9.05, 3.8, 7.48], [6.83, 2.23, 11.71], [2.29, 1.68, 2.51], [7.3, 6.48, 6.78], [6.78, 10.97, 4.39], [8.64, 0.81, 1.67], [7.14, 9.61, 6.53], [11.51, 5.86, 11.36], [5.09, 5.36, 5.73], [0.03, 9.2, 5.37], [4.11, 9.37, 3.93], [1.3, 5.13, 9.02], [2.18, 0.22, 6.97], [11.66, 3.94, 7.05], [6.55, 1.42, 2.93], [5.66, 7.79, 4.99], [1.43, 4.12, 1.36], [6.09, 3.82, 1.99], [0.6, 3.1, 10.93], [4.45, 0.93, 5.02], [5.12, 3.18, 9.9], [11.54, 1.91, 1.1], [8.98, 10.64, 8.04], [4.38, 0.66, 9.9], [3.05, 7.17, 5.44], [9.24, 10.8, 5.39], [10.25, 1.99, 5.92], [3.97, 3.8, 4.06], [5.05, 0.72, 7.39], [2.34, 4.78, 6.56], [4.62, 6.05, 3.26], [0.91, 0.33, 4.35], [11.52, 10.45, 9.89], [1.63, 5.29, 3.8], [7.27, 8.2, 8.7], [2.45, 9.73, 6.17], [11.01, 10.84, 0.85], [2.99, 2.55, 11.19], [9.86, 1.14, 8.48], [10.34, 6.86, 4.59], [9.82, 0.96, 10.98], [2.41, 9.37, 10.82], [8.68, 10.52, 10.86], [8.79, 6.82, 2.48], [2.3, 2.28, 5.29], [8.43, 3.73, 2.98], [8.8, 5.99, 8.92], [9.52, 7.85, 7.23], [2.53, 6.3, 11.47], [10.16, 3.83, 9.85], [0.97, 8.96, 1.0], [11.36, 11.37, 6.93], [9.12, 3.36, 0.64]], "Si": [[7.85, 10.0, 5.13], [8.22, 7.13, 7.94], [6.62, 2.64, 10.15], [8.92, 4.36, 8.99], [3.82, 2.21, 9.86], [6.33, 6.41, 5.52], [0.99, 5.07, 7.44], [6.37, 9.3, 7.9], [5.6, 0.31, 8.86], [8.05, 8.25, 2.71], [0.71, 4.38, 2.8], [10.23, 3.54, 6.4], [1.51, 1.81, 3.95]]}}, "density": {"method": "The volume that VASP's r²SCAN+rVV10 gave after the learned potential's quench.", "known_error": "It was 4% from the measured density (root mean square) in 45 oxide glasses and dense films.", "g_per_cm3": 3.24}, "thermal_conductivity": {"method": "Calculated by the harmonic theory of Allen and Feldman, in r²SCAN+rVV10 without spin, by our plane-wave PAW DFT code. That relaxed the cell's atoms again at its volume, to 0.003 eV/Å, and found its force constants by perturbation theory, at 500 eV and Γ. They were interpolated to 4×4×4 wavevectors, with the long-ranged forces of the Born charges. A mode's diffusivity sums its couplings to the others by the heat flux, and we gave that sum's delta function a Gaussian's standard deviation of 1.2 meV, which is four spacings of the lower half of the modes. The modes have Bose–Einstein statistics, and the structure is frozen at every temperature. Anharmonicity, the long free paths of sound waves, any electrons' heat and a film's interfaces are left out.", "known_error": "It usually reads low, and it failed its check on films. For about 55 bulk oxide glasses at room temperature, it gave a median 0.8 of the measured value, and 0.65 to 1.1 for eight in ten. About a quarter of those were measured as diffusivities, which we multiplied by our own heat capacities. For 19 oxide and nitride films the median was 0.8 too, but that range was 0.5 to 1.6, and it predicted the changes between one laboratory's films no better than assuming none. In–Zn and In–Ga–Zn oxides read 0.45 to 0.75, and no oxide of Hf or Zr could be checked. Other temperatures are nearly unchecked, and the cold values can be much lower still, as Si₃N₄'s was at 100 K.", "cautions": ["Some of these results are doubtful; see the notes after them."], "at_300_k_w_per_m_k": 0.66, "along_x_y_and_z_at_300_k_w_per_m_k": [0.657, 0.676, 0.648], "by_temperature_w_per_m_k": {"100 K": 0.353, "150 K": 0.47, "200 K": 0.553, "250 K": 0.614, "300 K": 0.66, "400 K": 0.723, "500 K": 0.761, "600 K": 0.786}, "notes_on_the_results": {"cautions": ["In this cell, some interpolated modes away from Γ are imaginary, and are left out."]}}, "dielectric_response": {"method": "Perturbation theory in r²SCAN+rVV10 by our DFT code, on a shifted 2×2×2 mesh, with the ions' part from the harmonic modes at Γ. One soft mode can dominate that part in a cell.", "known_error": "These weren't themselves checked against measurements. In 356 oxide cells both constants were a median 2% above those of a method in VASP, whose static constant erred by about 25% against measured oxides. That one was 1.6 to 1.8 times too high for five of nine films with much La or Zr, and only 0.4 to 0.6 of the four highest measured constants, those of Nb₂O₅, SrTa₂O₆, LaLuO₃ and a bismuth borate.", "electronic_dielectric_constant": 3.22, "static_dielectric_constant": 10.5, "mean_born_charges_e": {"Nb": 5.48, "O": -2.08, "Si": 3.78}}, "run_times": ["r²SCAN+rVV10 relaxation, perturbation theory with a field and Allen–Feldman sums in our DFT code (102 atoms): 583 s on 16 vCPUs (AMD EPYC)."]}